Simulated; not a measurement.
{"material": "amorphous Ge₃₅Sb₁₄Se₂₉Te₂₂", "family": "selector and phase-change alloys", "design": {"base": "Ge", "second": "Te", "second_percent": 22, "third": "Se", "third_percent": 29, "fourth": "Sb", "fourth_percent": 14}, "nominal_atomic_percent": {"Ge": 35.0, "Sb": 14.0, "Se": 29.0, "Te": 22.0}, "method": "One cell of this glass, which learned potentials quenched from the melt and DFT then relaxed. One cell's values scatter about the glass's. The melts were cooled under a load, which was chosen to bring six trial glasses near their measured densities. So fast a quench leaves more disorder than a real glass has, and the composition may really crystallise or unmix. VASP then calculated the cells in r²SCAN+rVV10 at one k-point, without spin. A learned potential proposes how the ions follow a strain or a field, and directions in which it slides are pinned. That can leave one cell's modulus a fifth too high. The moduli are Voigt's averages, an upper bound. Neighbours are counted within 0.4 Å of the sum of their covalent radii but not across four-membered rings, and their means are over the atoms. The mean bond length averages each kind of bond's median. The formation energy is from the elements' crystals and molecules, with no correction. The electrons' responses are plain r²SCAN's. The spectrum is of independent electrons on a finer mesh, with the empty bands raised by HSE06's shift. Tauc's line is fitted where α is 100,000 to 400,000 per cm. The index is at 1550 nm, from that spectrum alone. The index leaves out the defects' absorption, below the Tauc gap or under 0.25 eV in r²SCAN. A nearly gapless cell's index can be a fifth from the others'.", "check_against_measurements": {"summary": "Against measurements on chalcogenide films and glasses, this method's mean error, and its root-mean-square error in a change, were: density 3% low and 4% (32 cases, and 1 with no value); Young's modulus 14% low and 20% (32 cases); index 7% high and 11% (18 cases); dielectric constant κ 4% high and 24% (8 cases, and 2 with no value); Tauc gap 22% low and 29% (27 cases). Over amorphous materials of all sorts, they were 1% high and 2% for 50 bond lengths, and 1% high and 13% for 53 coordination numbers. Between like materials the Tauc gap did no better than predicting no change. There were too few cases to judge dielectric constant κ. No formation energy or thermal conductivity was compared.", "properties": {"density": {"bar": "met", "least_change_taken_as_resolved": "10%"}, "Young's modulus": {"bar": "missed, with an error in a change of 20%, against a bar of 13% and 44% for predicting no change", "least_change_taken_as_resolved": "22%"}, "refractive index": {"bar": "missed, with an error in a change of 11%, against a bar of 3.5% and 22% for predicting no change", "least_change_taken_as_resolved": "13%"}, "mean bond length": {"bar": "missed, with an error in a change of 2.7% among films, against a bar of 2% and 22% for predicting no change", "least_change_taken_as_resolved": "4%"}, "mean coordination number": {"bar": "missed, with an error in a change of 13% (15% among films), against a bar of 10% and 69% for predicting no change", "least_change_taken_as_resolved": "17%"}}, "failed": {"Tauc gap, between like materials": "an error in a change of 29%, against a bar of 9% and 24% for predicting no change"}}, "atoms_in_the_cell": {"Ge": 35, "Sb": 14, "Se": 29, "Te": 22}, "density_g_per_cm3": 5.357, "youngs_modulus_gpa": 29.844, "mean_coordination": 2.9, "mean_bond_length_angstrom": 2.654, "formation_energy_ev_per_atom": -0.047, "bulk_modulus_gpa": 22.958, "shear_modulus_gpa": 11.627, "failures": [], "structure_from_the_learned_potential": {"cubic_cell_side_angstrom": 14.273, "positions_angstrom": {"Ge": [[8.561, 8.131, 9.042], [13.859, 12.111, 10.423], [11.317, 14.142, 8.796], [9.645, 4.111, 13.888], [0.17, 2.454, 1.935], [12.289, 10.632, 7.684], [3.488, 12.212, 14.225], [9.771, 7.307, 3.671], [9.662, 12.277, 2.633], [9.54, 1.057, 10.151], [13.368, 4.69, 9.194], [14.236, 13.479, 0.206], [12.419, 12.263, 5.826], [10.879, 1.402, 1.56], [10.834, 8.61, 7.157], [14.259, 2.462, 12.536], [5.488, 9.144, 11.388], [12.572, 11.523, 0.056], [4.223, 3.567, 9.471], [10.943, 3.583, 3.031], [5.774, 7.397, 1.024], [3.785, 0.608, 11.793], [4.804, 6.788, 11.058], [8.405, 4.684, 10.463], [6.07, 3.915, 0.595], [2.653, 1.357, 7.46], [1.15, 5.236, 0.7], [6.116, 13.963, 8.255], [10.715, 0.848, 13.194], [11.172, 10.834, 4.143], [6.036, 4.067, 4.036], [2.788, 6.46, 3.861], [4.342, 10.888, 9.839], [9.628, 3.819, 5.179], [8.903, 12.119, 7.428]], "Sb": [[2.478, 13.374, 2.585], [5.396, 14.095, 2.58], [9.54, 7.612, 12.807], [0.761, 12.973, 6.388], [6.374, 7.938, 4.921], [1.001, 8.74, 12.786], [13.256, 2.118, 6.083], [0.976, 9.307, 1.391], [4.012, 4.68, 12.643], [7.503, 2.02, 8.64], [7.403, 11.066, 14.226], [14.091, 6.353, 5.982], [4.719, 11.789, 5.618], [1.323, 5.098, 11.056]], "Se": [[4.682, 2.632, 7.197], [8.016, 9.301, 11.408], [7.821, 5.624, 12.811], [3.273, 6.462, 0.086], [0.426, 6.949, 2.339], [14.152, 6.345, 12.976], [7.114, 13.297, 6.133], [12.739, 9.914, 1.794], [11.314, 11.836, 9.614], [5.43, 13.763, 14.257], [9.003, 6.048, 5.664], [12.939, 3.366, 0.153], [3.761, 13.232, 7.691], [1.923, 7.794, 5.756], [13.203, 3.783, 3.828], [10.598, 2.77, 11.547], [7.03, 5.504, 2.367], [2.457, 1.826, 10.068], [9.306, 10.276, 5.786], [10.223, 12.212, 0.253], [7.602, 2.531, 4.984], [10.685, 13.869, 6.448], [13.483, 7.034, 8.381], [8.05, 2.46, 0.465], [9.155, 13.766, 11.901], [9.328, 0.293, 3.087], [13.027, 0.237, 2.189], [13.043, 0.158, 12.5], [10.692, 5.691, 1.949]], "Te": [[1.772, 1.004, 4.692], [10.455, 6.545, 10.09], [2.23, 1.63, 13.886], [5.21, 9.434, 7.095], [12.186, 8.305, 4.794], [4.969, 5.646, 5.808], [0.928, 3.853, 7.277], [8.432, 8.672, 1.076], [12.775, 9.946, 12.155], [6.618, 12.257, 10.166], [0.554, 10.499, 8.362], [4.794, 9.791, 13.865], [4.332, 2.823, 2.468], [4.333, 8.634, 3.015], [10.983, 3.365, 7.416], [2.592, 12.25, 11.667], [6.482, 6.178, 9.124], [2.609, 7.244, 9.708], [6.236, 2.464, 11.088], [13.798, 0.536, 8.818], [1.953, 11.184, 4.395], [7.048, 11.458, 2.771]]}}, "structure_relaxed_by_dft": {"cubic_cell_side_angstrom": 14.255, "positions_angstrom": {"Ge": [[8.861, 8.226, 9.352], [13.667, 12.051, 10.435], [11.248, 14.149, 8.897], [9.357, 3.743, 14.001], [0.436, 2.979, 1.701], [11.859, 10.558, 7.774], [3.337, 12.234, 14.063], [10.307, 7.487, 3.376], [9.464, 12.519, 2.743], [9.582, 1.198, 10.258], [13.707, 4.425, 9.105], [14.148, 13.295, 0.345], [12.048, 12.137, 5.854], [11.075, 1.459, 1.514], [10.475, 8.529, 7.11], [14.217, 2.201, 12.474], [5.88, 9.436, 11.009], [12.382, 11.425, 0.149], [4.46, 3.657, 9.019], [11.054, 3.678, 2.868], [5.814, 7.453, 0.855], [3.78, 1.02, 11.893], [5.182, 6.789, 11.399], [8.657, 4.746, 10.495], [5.909, 3.848, 0.557], [2.527, 1.103, 7.377], [0.962, 5.417, 0.685], [6.128, 0.309, 8.186], [10.686, 0.659, 13.315], [10.846, 10.79, 4.055], [6.142, 4.104, 3.948], [2.842, 6.389, 3.914], [4.002, 11.266, 9.87], [9.733, 3.904, 5.006], [8.595, 12.161, 7.431]], "Sb": [[2.286, 13.198, 2.732], [5.241, 13.957, 2.605], [9.825, 7.566, 13.061], [0.417, 12.694, 6.47], [6.374, 7.976, 4.911], [0.885, 8.535, 12.704], [13.315, 2.108, 5.817], [0.869, 9.409, 1.287], [4.3, 4.496, 12.726], [8.055, 2.44, 8.494], [7.184, 11.075, 14.138], [14.114, 6.4, 6.114], [4.721, 11.617, 5.79], [1.394, 4.58, 11.159]], "Se": [[4.774, 2.095, 6.938], [8.465, 9.409, 11.733], [8.034, 5.626, 12.929], [3.158, 6.262, 0.081], [0.568, 7.096, 2.423], [13.833, 6.313, 13.072], [6.903, 13.361, 6.001], [12.575, 9.688, 1.764], [11.094, 11.862, 9.753], [5.328, 13.717, 14.25], [9.024, 6.161, 5.048], [12.865, 3.247, 0.016], [3.52, 12.713, 7.834], [2.057, 7.726, 5.866], [13.272, 3.899, 3.8], [10.672, 2.753, 11.83], [7.149, 5.357, 2.119], [2.517, 2.269, 10.06], [9.057, 10.216, 5.767], [10.044, 12.232, 0.346], [7.686, 2.634, 5.052], [10.457, 13.893, 6.597], [13.82, 6.867, 8.608], [7.467, 2.183, 14.139], [8.959, 13.887, 11.966], [9.213, 0.621, 2.89], [12.989, 0.155, 2.244], [12.889, 14.132, 12.557], [11.122, 5.8, 1.77]], "Te": [[1.923, 1.061, 4.587], [10.778, 6.618, 10.353], [2.06, 1.449, 14.024], [5.409, 9.301, 7.25], [12.414, 8.469, 5.085], [5.07, 5.609, 5.792], [1.184, 3.646, 7.012], [8.231, 8.746, 1.233], [12.668, 9.85, 12.144], [6.381, 12.23, 10.561], [0.247, 10.394, 8.246], [4.629, 9.803, 13.512], [4.319, 2.902, 2.469], [4.333, 8.554, 2.96], [11.231, 3.653, 7.207], [2.405, 12.787, 11.479], [6.8, 6.28, 9.192], [2.88, 6.734, 9.976], [6.269, 2.492, 10.72], [13.748, 0.444, 8.817], [1.746, 10.983, 4.435], [6.873, 11.493, 2.773]]}}, "run_times": ["melt and quench on a learned NEP in LAMMPS, and an anneal on PET-MAD-S 1.6, 6 runs (100 atoms): 872 to 1,223 s each on 4 vCPUs (AMD EPYC).", "r²SCAN+rVV10 relaxation in VASP, 6 runs (100 atoms): 451 to 1,133 s each on 16 vCPUs (AMD EPYC, Intel Xeon).", "r²SCAN response to a field in VASP, 3 runs (100 atoms): 1,713 to 2,525 s each on 16 vCPUs (AMD EPYC).", "r²SCAN+rVV10 force constants in VASP, 3 runs (100 atoms): 399 to 647 s each on 16 vCPUs (AMD EPYC, Intel Xeon).", "r²SCAN+rVV10 elastic constants in VASP, 6 runs (100 atoms): 739 to 1,333 s each on 16 vCPUs (AMD EPYC, Intel Xeon).", "HSE06 levels in VASP, 4 runs (100 atoms): 139 to 258 s each on 16 vCPUs (AMD EPYC, Intel Xeon).", "r²SCAN optical spectrum in VASP, 4 runs (100 atoms): 590 to 1,070 s each on 16 vCPUs (AMD EPYC).", "r²SCAN response to a field in VASP, with no result: 3,435 s on 16 vCPUs (Intel Xeon)."]}